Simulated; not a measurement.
{"formula": "C14H14N4O3", "space_group": "P-1", "property": "Bader charges", "method": {"name": "r²SCAN+rVV10, with Bader's analysis of the density", "program": "our DFT code", "known_error": "In our tests on over 100 crystals, our DFT code's and VASP's mean charges of an element differed by 0.01 e in the median, and by about 0.3 e at most, in perchlorates, where our DFT code's match a calculation with all the electrons."}, "notes": ["Sites are numbered by element in the order of the structure's list, and are given only where an element's atoms differ by 0.05 e or more.", "A Bader charge is not an oxidation state: in a salt it's usually smaller, and in an alloy it also counts how the atoms share the space.", "Our own script averages the atoms' charges, and gives any maximum of the density on a bond between two like atoms of a non-metal or metalloid to those atoms."], "caution": "The crystal's structure or ground state is in some doubt; see the notes after the results.", "structure": {"cell": {"a": 6.586, "b": 7.177, "c": 13.981, "alpha": 99.23, "beta": 101.98, "gamma": 91.65}, "sites": [["C", "2i", 0.0307, 0.1504, 0.2374], ["C", "2i", 0.0524, 0.6708, 0.3183], ["C", "2i", 0.0655, 0.6372, 0.2196], ["C", "2i", 0.0665, 0.1725, 0.3417], ["C", "2i", 0.1829, 0.0772, 0.1893], ["C", "2i", 0.2002, 0.8253, 0.915], ["C", "2i", 0.2211, 0.6299, 0.3887], ["C", "2i", 0.2371, 0.5632, 0.1869], ["C", "2i", 0.2542, 0.1251, 0.3957], ["C", "2i", 0.3698, 0.0283, 0.2439], ["C", "2i", 0.3961, 0.5563, 0.3578], ["C", "2i", 0.403, 0.5232, 0.258], ["C", "2i", 0.4089, 0.751, 0.9507], ["C", "2i", 0.4052, 0.0526, 0.3466], ["H", "2i", 0.0841, 0.2708, 0.6602], ["H", "2i", 0.0782, 0.7527, 0.9404], ["H", "2i", 0.1567, 0.0587, 0.1093], ["H", "2i", 0.201, 0.9778, 0.9413], ["H", "2i", 0.2234, 0.7182, 0.6567], ["H", "2i", 0.2381, 0.5383, 0.1086], ["H", "2i", 0.2802, 0.1465, 0.4758], ["H", "2i", 0.4064, 0.5978, 0.9288], ["H", "2i", 0.4523, 0.7825, 0.0316], ["H", "2i", 0.4872, 0.9704, 0.2058], ["H", "2i", 0.4498, 0.9857, 0.6109], ["H", "2i", 0.5296, 0.816, 0.9216], ["H", "2i", 0.4612, 0.5348, 0.7649], ["H", "2i", 0.5242, 0.5225, 0.4136], ["O", "2i", 0.0977, 0.3397, 0.9409], ["O", "2i", 0.1546, 0.7937, 0.8082], ["O", "2i", 0.2587, 0.2477, 0.8233], ["N", "2i", 0.0743, 0.7306, 0.517], ["N", "2i", 0.0906, 0.7542, 0.6137], ["N", "2i", 0.1085, 0.3138, 0.853], ["N", "2i", 0.2311, 0.6561, 0.491]], "relaxed_in": "r²SCAN+rVV10", "starting_structure": "a measured one from the Crystallography Open Database"}, "values": {"mean_charges_e": {"C": 0.14, "H": 0.09, "O": -0.72, "N": -0.27}, "charges_of_unlike_sites_e": {"C1": 0.54, "C2": 0.02, "C3": 0.22, "C4": 0.4, "C5": -0.02, "C6": 0.45, "C7": 0.42, "C8": 0.01, "C9": 0.01, "C10": -0.03, "C11": -0.03, "C12": 0.0, "C13": -0.01, "C14": -0.01, "H1": 0.12, "H2": 0.05, "H3": 0.05, "H4": 0.03, "H5": 0.46, "H6": 0.12, "H7": 0.07, "H8": 0.02, "H9": 0.05, "H10": 0.08, "H11": 0.04, "H12": 0.02, "H13": 0.06, "H14": 0.11, "O1": -0.51, "O2": -1.16, "O3": -0.5, "N1": -0.05, "N2": -0.8, "N3": 0.35, "N4": -0.57}, "mean_basin_volumes_Å3": {"C": 9.8, "H": 6.2, "O": 15.1, "N": 11.5}}, "ground_state": {"method": "r²SCAN+rVV10", "program": "our DFT code", "energy_above_hull_meV_per_atom": 351, "magnetic_order": "none"}, "notes_on_the_results": {"notes": ["The remaining notes are on the crystal's structure and ground state.", "Its volume ends 8% smaller than in the measured structure from which it began. The calculation leaves out thermal and zero-point expansion.", "In our tests on crystals of molecules, so narrow a gap in r²SCAN+rVV10 was typically 25 to 40% narrower than HSE06's, which may itself be too narrow."]}, "run_times": {"this_property": ["Our DFT code, r²SCAN+rVV10 single point with Bader charges (70 atoms, 72 k-points): 31 s on 16 vCPUs (AMD EPYC)."]}}